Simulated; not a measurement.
{"formula": "Al2VBr8", "space_group": "C2/c", "property": "relaxed structure and formation energy", "method": {"name": "r²SCAN+U+rVV10 (U = 1 eV on V)", "program": "dft", "known_error": "On oxides and halides with a U in our tests, it missed measured formation enthalpies by 0.03 eV per atom and volumes by 2% on average. Its competing phases and elements may have used any of our builds. Put on one zero, their energies agreed within 0.13 meV per atom in nine of ten, but about one magnetic run in fifty ended in another state."}, "notes": ["The hull is built from a list of measured and predicted phases of these elements, in the same method. Most of those were relaxed by a learned potential and then loosely by DFT, which in a few left the potential's cell as it was.", "The energies of the metals with a U, and of O₂, F₂ and Cl₂, each have a shift that is fitted to measured formation enthalpies.", "A label such as Br1 counts that element's sites, in the structure's order.", "The formation energy is relative to fcc Al, V's fitted energy and solid Br₂.", "Our list of phases has no other structure of this formula, so none was compared.", "In our tests on five chlorides and bromides, the gap in r²SCAN with a U was up to 1.5 eV too narrow.", "r²SCAN+U+rVV10 can choose the wrong magnetic order, or give one to a crystal that really has none."], "structure": {"cell": {"a": 18.051, "b": 7.9, "c": 12.342, "beta": 131.64}, "sites": [["Al", "8f", 0.0877, 0.2532, 0.0326], ["V", "4e", 0, 1.007, 0.25], ["Br", "8f", 0.0734, 0.231, 0.6923], ["Br", "8f", 0.0884, 0.2543, 0.2228], ["Br", "8f", 0.1596, 0.0083, 0.0298], ["Br", "8f", 0.166, 0.4899, 0.0521]], "relaxed_in": "r²SCAN+U+rVV10 (U = 1 eV on V)", "before_relaxation": {"source": "a guess, made by putting other elements into another crystal's structure, and relaxing or resizing it with learned potentials", "space_group": "C2/c", "cell": {"a": 18.642, "b": 8.883, "c": 12.424, "beta": 129.02}, "sites": [["Al", "8f", 0.0827, 0.2334, 0.0303], ["V", "4e", 0, 0.9889, 0.25], ["Br", "8f", 0.067, 0.2179, 0.6812], ["Br", "8f", 0.081, 0.2116, 0.2166], ["Br", "8f", 0.1499, 0.0219, 0.0136], ["Br", "8f", 0.1569, 0.4491, 0.0591]]}}, "values": {"formation_energy_eV_per_atom": -1.236, "energy_above_hull_meV_per_atom": 0, "band_gap_eV": 3.29, "gap_is_direct": true, "least_direct_gap_eV": 3.29, "density_g_per_cm3": 3.76, "volume_Å3_per_atom": 29.89, "magnetic_order": "antiferromagnetic", "kind_of_order_is_decided_in_this_method": true, "net_moment_μB_per_formula_unit": 0.0, "dimensions_of_bonding": 1, "is_polar": false, "nearest_neighbours_Å": {"Al–Br": 2.26, "V–Br": 2.65}, "neighbours": {"Al": "4 Br (1 at 2.26 and 3 at 2.34 Å) [AlBr₄ tetrahedron, angles 101 to 113°]", "V": "6 Br (4 at 2.65 and 2 at 2.68 Å) [VBr₆ octahedron, angles 86 to 95°]", "Br1": "1 Al at 2.34 Å and 1 V at 2.65 Å (Al–Br–V 86°)", "Br2": "1 Al at 2.34 Å and 1 V at 2.68 Å (Al–Br–V 121°)", "Br3": "1 Al at 2.34 Å and 1 V at 2.65 Å (Al–Br–V 86°)", "Br4": "1 Al at 2.26 Å"}, "shortest_distances_of_other_pairs_Å": {"Al–V": 3.4}, "lowest_mixture_of_other_formulas": [{"formula": "AlBr3", "space_group": "C2/m", "share_of_atoms": 0.727, "formation_energy_eV_per_atom": -1.246, "structure_is_by_analogy": true}, {"formula": "VBr2", "space_group": "P-3m1", "share_of_atoms": 0.273, "formation_energy_eV_per_atom": -1.209, "structure_is_from": "the Materials Project"}], "energy_above_that_mixture_meV_per_atom": 0}, "notes_on_the_results": {"notes": ["DFT reaches this structure both by itself and after a learned potential has taken the relaxation's first steps. No distortion of lower symmetry was looked for, except any that an order of spins or orbitals brings, so the crystal may be unstable against one.", "The lowest orders that were compared lie within 1 meV per magnetic atom of each other, so in this method the crystal would order only below about 10 K, if at all, unless other pairs of spins couple more strongly.", "Through its 4 Br, Al shares an edge with 1 V, and a corner with 1 V. Through its 6 Br, V shares edges with 2 Al, and corners with 2 Al.", "The strongest bonds, judged by their lengths, form chains, and the shortest contact between those is Br–Br at 3.81 Å.", "The AlBr₃ in the mixture lies 26 meV per atom below a measured form, which is in space group P2_1/c (COD 1557154).", "Occupations of the d shells' natural orbitals, out of 1 for each spin, with U = 1 eV on V: V, majority 0.99 × 3, 0.17, 0.16 and minority 0.13 × 2, 0.03 × 3.", "The band gap is direct, at the zone-boundary point k = (0.5, 0.5, 0). The valence bands are as high at the zone-boundary point k = (0.5, 0.5, −0.5), to within 0.01 eV. Here k is in the reciprocal axes of the conventional cell."]}, "run_times": {"relaxation_and_ground_state": ["The learned potential PET-OMat, first guess at the structure, which DFT may not use (22 atoms): 12 s on 4 vCPUs (Intel Xeon).", "r²SCAN+U+rVV10 single point, 19 runs (spin-polarised): from 5 s (22 atoms, 18 k-points, light settings) to 31 s (22 atoms, 36 k-points, light settings) on 16 vCPUs, summing to 4.4 min.", "r²SCAN+U+rVV10 single point (22 atoms, 16 k-points, light settings): 26 s on 4 vCPUs (Intel Xeon).", "r²SCAN+U+rVV10 relaxation, 6 runs (22 atoms, spin-polarised): from 11 s (18 k-points, 2 steps) to 22 s (60 k-points, 2 steps) on 16 vCPUs (AMD EPYC), summing to 94 s.", "r²SCAN+U+rVV10 single point with band energies, 2 runs (22 atoms, 60 k-points, spin-polarised): 52 s (bands at 48 k-points) and 74 s (bands at 38 k-points) on 16 vCPUs.", "Together these used 2.2 vCPU-hours."]}}